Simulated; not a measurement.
{"formula": "Nb2OsPtSn2", "space_group": "I-42d", "property": "Mössbauer parameters", "of": {"nucleus": "189Os"}, "method": {"name": "r²SCAN", "program": "dft", "known_error": "These runs use's own PAW data, which differ from the ground state's."}, "notes": ["The parameters are for atoms at rest. Velocities are for the γ ray of 36.2 keV. The coupling is eQVzz, for the ground level's tabulated quadrupole moment Q of +860 mb (Stone, IAEA, INDC(NDS)-0833, 2021).", "The isomer shift is against a source of ¹⁸⁹Ir, from the density at the nucleus by a straight line that is fitted to the measured shifts of 5 sites. So few sites, none of them in an alloy, make the known error itself unsure, and three of them are complex ions, which we calculated in salts of our own choice. We haven't compared this nucleus's calculated couplings with measured ones.", "Spin–orbit coupling is left out, which can move the gradients at and beside Os, Pt and Sn. In our tests it moved some heavy elements' by next to nothing, and Bi's in Bi₂Se₃ by over half.", "The remaining notes are on the crystal's structure and ground state.", "In an intermetallic compound, boride, carbide or silicide of a transition metal, the gap in r²SCAN can be too wide as well as too narrow."], "structure": {"cell": {"a": 6.234, "c": 12.439}, "sites": [["Nb", "8d", 0.2405, 0.25, 0.125], ["Os", "4a", 0, 0, 0], ["Pt", "4b", 0, 0, 0.5], ["Sn", "8d", 0.7499, 0.25, 0.125]], "relaxed_in": "r²SCAN", "starting_structure": "a calculated one from the Open Quantum Materials Database"}, "values": {"sites": {"Os": {"isomer_shift_mm_per_s": -0.78, "quadrupole_coupling_mm_per_s": 1.72, "Vzz_1e21_V_per_m2": 2.42, "asymmetry": 0, "Vzz_axis": "along c"}}}, "ground_state": {"method": "r²SCAN", "program": "dft", "energy_above_hull_meV_per_atom": 0, "magnetic_order": "none"}, "notes_on_the_results": {"notes": ["By Löwdin's projections in the DFT code, Os's d orbitals hold 7.13 electrons, and dxy + dx²−y² − (dxz + dyz)/2 − dz² is +0.03, with z along the axis of Vzz. These counts move charge from anions to cations, so they compare only between sites with like neighbours, and to about 0.03 electron. A positive imbalance makes Vzz more positive, but uneven p orbitals, which aren't counted, often outweigh it."]}, "run_times": {"this_property": ["r²SCAN single point with electric field gradients (12 atoms, 147 k-points): 55 s on 4 vCPUs (Intel Xeon).", "r²SCAN single point (12 atoms, 147 k-points): 31 s on 4 vCPUs (Intel Xeon).", "Together these used 5.7 vCPU-minutes."]}}